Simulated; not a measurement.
{"formula": "ScPtSb", "space_group": "F-43m", "property": "point defect", "of": {"defect": "As on Sb's site"}, "method": {"name": "HSE06 supercell at one k-point, with the atoms held where r²SCAN left them after a search in PBEsol, and corrected for its size", "program": "VASP 6.6.1, with our DFT code for the band gap and the permittivities, and pydefect 0.10.1 for the correction", "known_error": "This sort of defect wasn't checked systematically, but donors' levels deeper than 0.1 eV were 0.3 eV from measured ones on average, and anion vacancies' 0.5 eV."}, "notes": ["An electron that might trap itself beside it wasn't sought. Only the nearest neighbours are listed, so longer bonds may be left out.", "The remaining notes are on the crystal's structure and ground state.", "With spin–orbit coupling a gap in r²SCAN is usually too narrow, so it needn't be nearer the real one than the gap without."], "caution": "The crystal's structure or ground state is in some doubt; see the notes after the results.", "structure": {"cell": {"a": 6.352}, "sites": [["Sc", "4a", 0, 0, 0], ["Pt", "4c", 0.25, 0.25, 0.25], ["Sb", "4b", 0.5, 0.5, 0.5]], "relaxed_in": "r²SCAN", "starting_structure": "a calculated one from the Materials Project"}, "values": {"host_band_gap_eV": 0.94, "stable_charges": [0], "transition_levels": []}, "ground_state": {"method": "r²SCAN", "program": "our DFT code", "energy_above_hull_meV_per_atom": 0, "magnetic_order": "none"}, "notes_on_the_results": {"notes": ["Charges from +2 to −2 were calculated, in a supercell of 48 atoms whose images lie 11.0 Å apart. There, at one mean-value k-point, away from Γ, VASP relaxed 13 defect structures with PBEsol, and then, with r²SCAN, the best at each charge that the defect held. A relaxation stops, often at its first step in the second functional, once it is predicted to gain under 4 meV more in the first or 8 meV in the second, and that gain is counted. One that runs out of steps may have up to 50 meV left. The size correction (after Kumagai and Oba) uses a static permittivity of 18.7.", "VASP then ran HSE06 on one of the defect's structures and on the perfect cell, with the atoms held. Those are the states that were stable in r²SCAN or might become so, and the hybrid hasn't tested any other charge. The valence-band top is the perfect cell's highest level, moved by r²SCAN's step from its k-point to the true top, and the gap of 0.9 eV is HSE06's by our DFT code. These values leave out spin–orbit coupling, which narrows the ground state's gap by 0.16 eV.", "The defect is neutral at every Fermi level, with no level found in the gap. No positive state was found to be stable in the gap. No negative state was found to be stable in the gap.", "Counting from the valence-band top, the study from r²SCAN's energies, in the same gap, has no level in the gap.", "At a charge of 0, it has 4 Pt at 2.71 Å and 6 Sc at 3.14 Å, where Sb had 4 Pt at 2.75 Å and 6 Sc at 3.18 Å.", "The remaining notes are on the crystal's structure and ground state.", "Without spin–orbit coupling, a narrow gap in r²SCAN of a compound of Sb, Te, Hg or Tl can be too wide as well as too narrow."]}, "run_times": {"this_property": ["Our DFT code, r²SCAN single point (3 atoms, 5×5×5 k-mesh): 4 s on 4 vCPUs (Intel Xeon).", "Our DFT code, HSE06 single point (3 atoms, 6×6×6 k-mesh): 6 s on 16 vCPUs (AMD EPYC).", "Our DFT code, r²SCAN single point with band energies (3 atoms, 7×7×7 k-mesh, bands at 4 k-points): 6 s on 4 vCPUs (AMD EPYC).", "Our DFT code, r²SCAN DFPT Γ-point phonons, permittivity and Born charges with their ground state (3 atoms, 7×7×7 k-mesh, further k-points of its own for the field's response): 21 s on 4 vCPUs (Intel Xeon).", "pydefect, finite-size charge corrections, 12 runs: 1 to 2 s each on 4 vCPUs (AMD EPYC), summing to 14 s.", "Its runs, timed or not, include those on the perfect crystal, and the semilocal search for the defect's structures."]}}